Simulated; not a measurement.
{"material": "amorphous Ga₀.₈Hf₀.₂O₁.₃₇N₀.₁₅ on GaN", "family": "amorphous insulators on GaN and silicon carbide", "design": {"channel": "GaN", "host": "Ga", "guest": "Hf", "share": 0.2, "nitrogen": 0.1}, "what": "one cell of amorphous Ga₀.₈Hf₀.₂O₁.₃₇N₀.₁₅", "formula": "Ga37Hf9N7O63", "method": "Quenched from the melt with the learned potential PET-MAD, which also gave the vibrations, and relaxed with its cell in r²SCAN (our DFT code). The gap with vibrations is from one snapshot, so its difference from the gap at rest is noisy. A gap is at Γ. It passes over one filled level for every 20 anions, and up to as many empty ones that are spread over fewer than ten atoms. The optical permittivity is from r²SCAN in VASP.", "check_against_measurements": {"summary": "Barriers for holes were compared with 18 photoemission values from three groups, mostly of simple oxides on GaN. A change of insulator within one group's values was 0.63 eV off, against 1.03 eV for predicting no change, but among the metal oxides alone it was hardly better than predicting no change. Barriers for electrons failed the same check (1.6 eV off, no better than no change), and oxynitrides, the interface's own dipole and the other properties are unchecked.", "properties": {"barrier for holes": {"bar": "missed, with an error in a change of 0.63 eV, where 0.5 was allowed and predicting no change gives 1.03", "least_change_taken_as_resolved": "0.65 eV"}}, "failed": {"barrier for electrons": "an error in a change of 1.63 eV, against a bar of 0.50 and 1.60 for predicting no change"}}, "known_limit": "Against 12 measured cases on GaN and SiC, ten of this method's conduction edges were within about 0.8 eV, as often high as low. MgO's was about 3 eV too low, and that of an oxide of Al and Ti 1.5 eV too high. So a change in the barrier for electrons between insulators was no better than predicting none.", "caveats": ["By our own rule, a cell is partly crystallised if its cations' strongest Bragg peak is over half a perfect crystal's. Glassy ones have 0.15 to 0.4 of it, and some lie between.", "The hybrid's gaps of these glasses can miss those of real films by about 2 eV either way. Silica's is 9.9 eV against a measured 8.9 (Afanas'ev and Stesmans, 2000), and MgO's barriers on GaN are 2.3 eV for holes and 0.1 for electrons, against a measured 1.2 and 2.8 (Supardan and colleagues, 2019)."], "quench_ps": 14.1, "partly_crystallised": false, "density_g_cm3": 6.032, "optical_permittivity_zz": 3.803, "gap_ev": {"r2scan": 2.636, "hse06": 3.676, "dielectric_dependent_pbe0": 4.529, "dielectric_dependent_pbe0_with_vibrations": 4.266}, "cations": {"Ga": {"anions_around": 4.514, "median_bond_angstrom": 1.904}, "Hf": {"anions_around": 6.222, "median_bond_angstrom": 2.096}}, "largest_force_left_ev_angstrom": 0.049, "structure_from_learned_potential": {"lattice_angstrom": [[11.329, 0.0, 0.0], [0.0, 11.329, 0.0], [0.0, 0.0, 11.329]], "sites_fractional": [["O", 0.2753, 0.2413, 0.3539], ["Ga", 0.2081, 0.7189, 0.7174], ["O", 0.4319, 0.9028, 0.4396], ["O", 0.3502, 0.0536, 0.8799], ["Ga", 0.8467, 0.7265, 0.9575], ["O", 0.1702, 0.1181, 0.6594], ["Hf", 0.9401, 0.5533, 0.7352], ["Hf", 0.0242, 0.0858, 0.5798], ["Ga", 0.8097, 0.9068, 0.4473], ["O", 0.6565, 0.3173, 0.1958], ["O", 0.8535, 0.7688, 0.5257], ["Ga", 0.626, 0.5087, 0.7177], ["O", 0.0998, 0.5383, 0.4697], ["Ga", 0.1495, 0.8967, 0.225], ["O", 0.1566, 0.3741, 0.0669], ["Hf", 0.1504, 0.544, 0.9959], ["Ga", 0.3028, 0.7848, 0.4141], ["Ga", 0.7942, 0.4631, 0.0165], ["N", 0.4767, 0.0866, 0.2106], ["Ga", 0.3972, 0.602, 0.8785], ["O", 0.6864, 0.77, 0.9464], ["O", 0.2761, 0.1598, 0.0808], ["O", 0.2166, 0.7811, 0.5558], ["O", 0.9484, 0.6443, 0.3373], ["O", 0.1587, 0.6936, 0.8969], ["Ga", 0.8502, 0.9115, 0.1653], ["O", 0.2299, 0.6373, 0.1365], ["O", 0.015, 0.9146, 0.6567], ["Ga", 0.1219, 0.8547, 0.9147], ["O", 0.5303, 0.2444, 0.4304], ["O", 0.325, 0.8513, 0.2388], ["Ga", 0.8208, 0.6822, 0.2461], ["O", 0.6012, 0.7366, 0.5011], ["O", 0.6285, 0.4215, 0.977], ["O", 0.455, 0.261, 0.9834], ["O", 0.173, 0.0304, 0.3138], ["O", 0.3992, 0.6599, 0.3775], ["Ga", 0.6955, 0.467, 0.2738], ["Ga", 0.4008, 0.4927, 0.3296], ["N", 0.4908, 0.3835, 0.7188], ["O", 0.8153, 0.4053, 0.3658], ["Ga", 0.2064, 0.0906, 0.8143], ["Ga", 0.4255, 0.0892, 0.0451], ["O", 0.731, 0.3767, 0.7681], ["Ga", 0.4068, 0.8988, 0.8566], ["Ga", 0.843, 0.2769, 0.6944], ["Hf", 0.772, 0.2029, 0.1228], ["O", 0.9984, 0.9579, 0.1889], ["O", 0.7768, 0.8511, 0.2976], ["O", 0.7374, 0.6511, 0.7083], ["O", 0.2046, 0.2536, 0.8558], ["Ga", 0.4625, 0.9388, 0.2754], ["O", 0.2546, 0.8616, 0.7918], ["O", 0.7611, 0.5544, 0.149], ["Ga", 0.2078, 0.1642, 0.2262], ["Ga", 0.0166, 0.3533, 0.1522], ["O", 0.5237, 0.8578, 0.724], ["O", 0.7637, 0.2551, 0.5472], ["O", 0.5555, 0.8036, 0.2154], ["O", 0.6115, 0.1724, 0.7065], ["Ga", 0.5558, 0.806, 0.0484], ["Ga", 0.7259, 0.0581, 0.6753], ["O", 0.0465, 0.6792, 0.6746], ["Ga", 0.6781, 0.0131, 0.9434], ["Ga", 0.5438, 0.8752, 0.5577], ["N", 0.9648, 0.9731, 0.4425], ["N", 0.4166, 0.7469, 0.9686], ["O", 0.1406, 0.7723, 0.3428], ["O", 0.3687, 0.432, 0.4819], ["Hf", 0.592, 0.3126, 0.5683], ["O", 0.0505, 0.1992, 0.2099], ["Hf", 0.1842, 0.3787, 0.4403], ["O", 0.5437, 0.5336, 0.2619], ["Ga", 0.3578, 0.4551, 0.6452], ["Ga", 0.8551, 0.2559, 0.4108], ["N", 0.8787, 0.3282, 0.0621], ["Hf", 0.113, 0.5923, 0.2705], ["O", 0.7179, 0.6206, 0.3616], ["O", 0.2442, 0.4787, 0.3023], ["O", 0.8351, 0.1483, 0.2898], ["Ga", 0.4367, 0.2176, 0.3042], ["O", 0.1869, 0.8748, 0.0643], ["Ga", 0.1249, 0.3516, 0.7572], ["Ga", 0.5594, 0.6871, 0.3422], ["O", 0.2139, 0.3758, 0.6261], ["Ga", 0.5307, 0.3692, 0.0994], ["N", 0.8852, 0.1152, 0.7017], ["Ga", 0.9982, 0.0734, 0.3074], ["O", 0.7816, 0.0203, 0.0728], ["O", 0.3244, 0.4774, 0.955], ["O", 0.7517, 0.9559, 0.8065], ["O", 0.8717, 0.7604, 0.1111], ["Ga", 0.2834, 0.304, 0.9929], ["O", 0.0821, 0.4886, 0.8357], ["O", 0.633, 0.4884, 0.5537], ["Ga", 0.7399, 0.6413, 0.5329], ["O", 0.3217, 0.598, 0.726], ["O", 0.8689, 0.5343, 0.5697], ["O", 0.5474, 0.6101, 0.8163], ["O", 0.6828, 0.1791, 0.9568], ["Hf", 0.5833, 0.2885, 0.849], ["O", 0.075, 0.0122, 0.8779], ["O", 0.009, 0.2328, 0.4703], ["Ga", 0.9333, 0.9687, 0.7968], ["O", 0.0234, 0.5491, 0.1193], ["O", 0.9715, 0.3703, 0.6976], ["Ga", 0.3083, 0.7679, 0.0926], ["O", 0.9498, 0.827, 0.8851], ["O", 0.6833, 0.971, 0.5417], ["O", 0.038, 0.4137, 0.3077], ["Ga", 0.9404, 0.5027, 0.4258], ["O", 0.4173, 0.3552, 0.2103], ["Hf", 0.0332, 0.7969, 0.5234], ["Ga", 0.6324, 0.7501, 0.7905], ["O", 0.8573, 0.5725, 0.9041], ["N", 0.5272, 0.9599, 0.9818]]}, "structure_after_r2scan": {"lattice_angstrom": [[11.555, 0.219, -0.004], [0.219, 11.428, -0.089], [-0.004, -0.089, 11.036]], "sites_fractional": [["O", 0.2656, 0.2458, 0.3492], ["Ga", 0.204, 0.7175, 0.719], ["O", 0.428, 0.9023, 0.4494], ["O", 0.3445, 0.0491, 0.8805], ["Ga", 0.849, 0.7298, 0.951], ["O", 0.1405, 0.1518, 0.6805], ["Hf", 0.9533, 0.5464, 0.7307], ["Hf", 0.0147, 0.0786, 0.5839], ["Ga", 0.8089, 0.9057, 0.4485], ["O", 0.6672, 0.3163, 0.1985], ["O", 0.8542, 0.7699, 0.5309], ["Ga", 0.6285, 0.5068, 0.7123], ["O", 0.0987, 0.5436, 0.4718], ["Ga", 0.1432, 0.8979, 0.2288], ["O", 0.1659, 0.3806, 0.0753], ["Hf", 0.1522, 0.5423, 0.9874], ["Ga", 0.3057, 0.7812, 0.4173], ["Ga", 0.7961, 0.465, 0.0062], ["N", 0.4619, 0.079, 0.2145], ["Ga", 0.4012, 0.6028, 0.8824], ["O", 0.6874, 0.7689, 0.9466], ["O", 0.2774, 0.1649, 0.0815], ["O", 0.213, 0.7768, 0.5544], ["O", 0.9475, 0.6421, 0.3366], ["O", 0.1512, 0.6941, 0.8932], ["Ga", 0.8535, 0.9114, 0.1662], ["O", 0.2223, 0.6432, 0.1304], ["O", 0.0204, 0.9146, 0.6607], ["Ga", 0.1197, 0.8574, 0.9162], ["O", 0.5175, 0.221, 0.4383], ["O", 0.321, 0.8463, 0.2502], ["Ga", 0.8221, 0.6829, 0.2424], ["O", 0.6083, 0.7411, 0.5006], ["O", 0.6288, 0.4231, 0.9828], ["O", 0.4591, 0.2626, 0.9901], ["O", 0.166, 0.0336, 0.317], ["O", 0.4114, 0.6594, 0.3863], ["Ga", 0.7054, 0.4695, 0.2696], ["Ga", 0.4134, 0.4965, 0.3327], ["N", 0.4911, 0.3861, 0.7234], ["O", 0.8295, 0.4035, 0.354], ["Ga", 0.1987, 0.0974, 0.8315], ["Ga", 0.4227, 0.0867, 0.0452], ["O", 0.7314, 0.3779, 0.7741], ["Ga", 0.4019, 0.8951, 0.8568], ["Ga", 0.8399, 0.2812, 0.6893], ["Hf", 0.7828, 0.205, 0.1131], ["O", 0.9964, 0.9601, 0.1872], ["O", 0.7755, 0.8492, 0.2953], ["O", 0.7292, 0.6476, 0.7047], ["O", 0.2151, 0.2579, 0.8623], ["Ga", 0.4544, 0.9362, 0.2835], ["O", 0.2518, 0.8586, 0.7946], ["O", 0.7649, 0.5574, 0.143], ["Ga", 0.1978, 0.1625, 0.2235], ["Ga", 0.0204, 0.3551, 0.1452], ["O", 0.5202, 0.8548, 0.7269], ["O", 0.7536, 0.2578, 0.5432], ["O", 0.552, 0.8038, 0.2193], ["O", 0.6099, 0.1771, 0.7074], ["Ga", 0.5556, 0.8094, 0.0492], ["Ga", 0.723, 0.0622, 0.6757], ["O", 0.0461, 0.678, 0.6738], ["Ga", 0.6755, 0.0119, 0.946], ["Ga", 0.5467, 0.8782, 0.56], ["N", 0.961, 0.963, 0.4406], ["N", 0.4175, 0.7494, 0.9725], ["O", 0.1336, 0.7711, 0.3403], ["O", 0.3831, 0.4288, 0.4841], ["Hf", 0.5806, 0.3098, 0.5653], ["O", 0.0439, 0.1977, 0.1981], ["Hf", 0.2016, 0.3948, 0.4368], ["O", 0.5511, 0.5317, 0.2541], ["Ga", 0.3586, 0.4561, 0.653], ["Ga", 0.8417, 0.2529, 0.4051], ["N", 0.8832, 0.3316, 0.0538], ["Hf", 0.1121, 0.5955, 0.266], ["O", 0.7215, 0.6193, 0.3596], ["O", 0.2569, 0.5016, 0.3087], ["O", 0.8301, 0.1433, 0.2823], ["Ga", 0.4256, 0.2124, 0.3077], ["O", 0.19, 0.879, 0.0661], ["Ga", 0.1263, 0.3249, 0.7416], ["Ga", 0.5648, 0.6869, 0.3424], ["O", 0.2213, 0.3791, 0.6228], ["Ga", 0.5371, 0.3705, 0.1102], ["N", 0.877, 0.1166, 0.6993], ["Ga", 0.9936, 0.0785, 0.3115], ["O", 0.7851, 0.0186, 0.0695], ["O", 0.3278, 0.4822, 0.9577], ["O", 0.7534, 0.9598, 0.8059], ["O", 0.877, 0.7598, 0.1089], ["Ga", 0.2924, 0.3101, 0.9992], ["O", 0.0897, 0.4757, 0.8254], ["O", 0.6299, 0.4796, 0.5461], ["Ga", 0.7475, 0.6466, 0.5324], ["O", 0.3232, 0.6012, 0.7282], ["O", 0.8707, 0.532, 0.5662], ["O", 0.5477, 0.6071, 0.8183], ["O", 0.6833, 0.1776, 0.9573], ["Hf", 0.5838, 0.2935, 0.8539], ["O", 0.0712, 0.016, 0.8836], ["O", 0.9887, 0.2041, 0.4553], ["Ga", 0.9294, 0.9724, 0.8016], ["O", 0.025, 0.5487, 0.1121], ["O", 0.9725, 0.3619, 0.6871], ["Ga", 0.307, 0.7672, 0.0964], ["O", 0.9496, 0.8339, 0.8893], ["O", 0.6803, 0.9712, 0.5423], ["O", 0.0537, 0.414, 0.3059], ["Ga", 0.9475, 0.4981, 0.4215], ["O", 0.4245, 0.355, 0.222], ["Hf", 0.0311, 0.7916, 0.5177], ["Ga", 0.6261, 0.7439, 0.7917], ["O", 0.8637, 0.5748, 0.8961], ["N", 0.5279, 0.9605, 0.98]]}, "run_times": ["r²SCAN and HSE06 on the channel's crystal in our DFT code (4 atoms): 11 s on 16 vCPUs (Intel Xeon).", "melt, quench and vibrations of the glass with PET-MAD, 6 runs (116 atoms): 2,248 to 2,426 s each on 4 vCPUs (AMD EPYC).", "r²SCAN relaxation of the glass in our DFT code, 6 runs (116 atoms): 146 to 1,427 s each on 16 vCPUs (AMD EPYC, Intel Xeon).", "levels of the glass in our DFT code, once with HSE06 and twice with dielectric-dependent PBE0, 6 runs (116 atoms): 472 to 779 s each on 16 vCPUs (AMD EPYC, Intel Xeon).", "melt and quench of the insulator on the channel with PET-MAD, 10 runs (303 atoms): 1,149 to 3,155 s each on 16 vCPUs (AMD EPYC, Intel Xeon).", "r²SCAN relaxation of the stack in our DFT code, 10 runs (393 atoms): 376 to 1,009 s each on 16 vCPUs (AMD EPYC, Intel Xeon)."]}